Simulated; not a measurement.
{"formula": "Ti2Cr4Ga3C3", "space_group": "C2/c", "property": "electric field gradients and quadrupole couplings", "method": {"name": "r²SCAN", "program": "dft", "known_error": "In our tests on 74 crystals, none a known magnet or with a U, 83 quadrupole couplings lay typically 10% from the measured ones, but small ones can be far off, and in four salts with nearly degenerate d orbitals Fe's Mössbauer splittings were mostly 1.6 to 3 times too large."}, "notes": ["The gradients are for atoms at rest. Vzz is the tensor's principal value of largest size. A coupling is the size of eQVzz/h, for the isotope's tabulated quadrupole moment Q (Stone, IAEA, INDC(NDS)-0833, 2021). A site's number counts its element's sites in the structure's order.", "The gradients are those of the magnetic state, whose order, uneven filling of the orbitals or slight distortion can give a site a gradient or an asymmetry that the structure's symmetry forbids. Where it makes a site's atoms differ, the largest is given. An NQR line leaves out the hyperfine field of that order, which would split it.", "The remaining notes are on the crystal's structure and ground state.", "r²SCAN puts the magnetic metals Cr, Fe and Co too low in energy beside many of their compounds, so one that has been made can seem unstable, most of all where that element is among its competing phases.", "r²SCAN can give a metal moments that are too large, or that the real one lacks, and can choose the wrong order."], "caution": "Some of these results are doubtful; see the notes after them.", "values": {"sites": {"Ti": {"Vzz_1e21_V_per_m2": -0.28, "asymmetry": 0.43, "isotope": "49Ti", "quadrupole_coupling_size_MHz": 1.66, "highest_NQR_line_MHz": 0.35}, "Cr1": {"Vzz_1e21_V_per_m2": -0.81, "asymmetry": 0.74, "isotope": "53Cr", "quadrupole_coupling_size_MHz": 2.94, "highest_NQR_line_MHz": 1.6}, "Cr2": {"Vzz_1e21_V_per_m2": -0.91, "asymmetry": 0.6, "isotope": "53Cr", "quadrupole_coupling_size_MHz": 3.31, "highest_NQR_line_MHz": 1.75}, "Ga1": {"Vzz_1e21_V_per_m2": -12.7, "asymmetry": 0.3, "Vzz_axis": "at 36° to its shortest bond (to Cr)", "isotope": "69Ga", "quadrupole_coupling_size_MHz": 52.4, "highest_NQR_line_MHz": 26.6}, "Ga2": {"Vzz_1e21_V_per_m2": -12.6, "asymmetry": 0.29, "Vzz_axis": "at 36° to its shortest bond (to Cr)", "isotope": "69Ga", "quadrupole_coupling_size_MHz": 52.1, "highest_NQR_line_MHz": 26.4}, "C1": {"Vzz_1e21_V_per_m2": 0.33, "asymmetry": 0.64}, "C2": {"Vzz_1e21_V_per_m2": 0.32, "asymmetry": 0.37}}}, "structure": {"cell": {"a": 8.88, "b": 5.127, "c": 13.006, "beta": 103.25}, "sites": [["Ti", "8f", 0.0493, 0.0821, 0.903], ["Cr", "8f", 0.1103, 0.4144, 0.0806], ["Cr", "8f", 0.2241, 0.4175, 0.4194], ["Ga", "4e", 0, 0.5297, 0.25], ["Ga", "8f", 0.1935, 0.1091, 0.2502], ["C", "4c", 0.25, 0.25, 0], ["C", "8f", 0.0837, 0.2513, 0.4999]], "relaxed_in": "r²SCAN", "starting_structure": "a calculated one from the Open Quantum Materials Database"}, "ground_state": {"method": "r²SCAN", "program": "dft", "energy_above_hull_meV_per_atom": 6, "magnetic_order": "antiferromagnetic"}, "notes_on_the_results": {"notes": ["By Löwdin's projections, Ga1's p orbital along the axis of Vzz holds 1.01 electrons, and the two across it 0.68 each on average; Ga2's p orbital along the axis of Vzz holds 1.01 electrons, and the two across it 0.68 each on average. These counts move charge from anions to cations, so they compare only between sites with like neighbours, and to about 0.03 electron. In our tests such counts followed large changes of a gradient, but not always those of about 10%.", "At Ti, Cr1, Cr2, C1 and C2, a coarser mesh of k-points may change the gradient by up to a quarter, or by 0.04 × 10²¹ V/m² where it is small."]}, "run_times": {"this_property": ["r²SCAN single point with electric field gradients, 2 runs (24 atoms, spin-polarised): 3.0 min (300 k-points) and 5.0 min (735 k-points) on 16 vCPUs (AMD EPYC).", "r²SCAN single point (24 atoms, 300 k-points, spin-polarised): 3.9 min on 16 vCPUs (AMD EPYC).", "Together these used 3.1 vCPU-hours."]}}